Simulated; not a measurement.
{"formula": "TmPt2", "space_group": "Fd-3m", "property": "relaxed structure and ground state", "method": {"name": "vdW-DF3-opt2", "program": "VASP 6.6.1", "in_general": "The crystal is relaxed with density functional theory in VASP, a plane-wave PAW code, using vdW-DF3-opt2, a nonlocal van der Waals functional, with spin. DFT starts from a learned potential's guess (PET-MAD or PET-OMat) where that lies near the starting structure, and from the starting structure too where the guess goes far. A few collinear magnetic orders are tried wherever a moment survives, and the relaxation keeps the starting symmetry unless such an order lowers it. All this is at 0 K, for perfectly ordered crystals, without zero-point energy, spin–orbit coupling or a Hubbard U. VASP gives the energies, forces and stresses, and our own optimiser moves the atoms and the cell, with the stress corrected for the finite cutoff.", "caveats": ["Holding 4f in the core can leave false steps in formation energy against La and Lu, which keep it in the valence. We haven't measured them in vdW-DF3-opt2. A frozen 4f shell overstates the lanthanides' contraction. In our r²SCAN tests against measured cells, insulators' volumes were typically 2% too large with Pr or Nd and 1 to 2% too small with Dy to Tm, against 0.5% too large with Y, La or Lu.", "Our PAW files hold the 4f electrons of Tm in the core, as those of a trivalent ion, so its 4f moments and levels are left out unless a method treats that shell by name."]}, "notes": ["Tm is calculated as trivalent, with its 4f electrons held in the core, so their moment and levels are left out.", "Holding 4f in the core can leave false steps in formation energy against La and Lu, which keep it in the valence. We haven't measured them in vdW-DF3-opt2. A frozen 4f shell overstates the lanthanides' contraction. In our r²SCAN tests against measured cells, insulators' volumes were typically 2% too large with Pr or Nd and 1 to 2% too small with Dy to Tm, against 0.5% too large with Y, La or Lu."], "values": {"volume_Å3_per_atom": 18.2, "density_g_per_cm3": 17.01, "formation_energy_eV_per_atom": -1.122, "band_gap_eV": 0.0, "magnetic_order_without_4f_moments": "none"}, "structure": {"origin_choice": 2, "cell": {"a": 7.587}, "sites": [["Tm", "8a", 0.125, 0.125, 0.125], ["Pt", "16d", 0.5, 0.5, 0.5]], "relaxed_in": "vdW-DF3-opt2", "starting_structure": "a measured one from the Crystallography Open Database", "before_relaxation": {"space_group": "Fd-3m", "origin_choice": 2, "cell": {"a": 7.556}, "sites": [["Tm", "8a", 0.125, 0.125, 0.125], ["Pt", "16d", 0.5, 0.5, 0.5]]}}, "measured": ["Measured at an unlisted temperature: a = 7.556 Å (Moriarty et al., Acta Crystallographica 21, 840, 1966; COD 2310232). The relaxed volume is 1.2% larger."], "notes_on_the_results": {"notes": ["Relaxed TmPt₂: space group Fd-3m, 6 atoms in the primitive cell, 18.20 Å³ per atom, 17.01 g/cm³", "Neighbours: Tm has 12 Pt at 3.15 Å and 4 Tm at 3.29 Å. Pt has 6 Pt at 2.68 Å and 6 Tm at 3.15 Å [icosahedron].", "Formation energy: −1.122 eV per atom, from hcp Tm (space group P6_3/mmc) and fcc Pt (space group Fm-3m).", "Magnetism: no moments. No lower state came from starting with parallel spins. Tm's 4f moment is left out, since its 4f electrons are held in the core.", "Band gap (vdW-DF3-opt2): none, so it is a metal. The density of states at the Fermi level, averaged over about 0.1 eV, is 0.61 per eV per atom."]}, "run_times": {"this_calculation": ["VASP, vdW-DF3-opt2 single point, 4 runs (6 atoms): from 24 s (6×6×6 k-mesh, light settings) to 64 s (6×6×6 k-mesh, spin-polarised, light settings) on 16 vCPUs (AMD EPYC), summing to 2.5 min.", "The learned potential PET-OMat, finite-difference Hessian to precondition DFT's relaxation (6 atoms): 11 s on 4 vCPUs (AMD EPYC).", "VASP, vdW-DF3-opt2 relaxation (6 atoms, 6×6×6 k-mesh, 2 steps): 43 s on 16 vCPUs (AMD EPYC).", "VASP, vdW-DF3-opt2 single point with band energies (6 atoms, 432 k-points, bands at 45 k-points): 44 s on 16 vCPUs (AMD EPYC).", "Together these used 64 vCPU-minutes."]}}